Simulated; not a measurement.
{"formula": "CoC2O4·2H2O", "space_group": "C2/c", "property": "surface energy and band edges", "of": {"face": "(2 0 -1)", "terminations": ["2 H, with O at 0.36 Å and CoC2O4 at 2.44 Å beneath it as cut", "2 H, with O at 0.36 Å and CoC2O4 at 2.44 Å beneath it as cut"]}, "method": {"name": "r²SCAN+U+rVV10 (U = 2.3 eV on Co) on a slab, with HSE06 for the band edges that are marked so", "program": "dft", "known_error": "Magnets with a gap are untested, and on ten faces of other crystals ionisation energies were on average 0.8 eV too low in r²SCAN and 0.4 eV off in HSE06, and up to 1.7 and 1.1 too low. No slab in those tests had a U."}, "notes": ["The slab was started in the crystal's magnetic order, and no other was tried at the face.", "Layers, chains or molecules can stay where the learned potential left them, with forces under the limit, so the outer atoms' moves are unsure.", "The moments are sizes, for each element's outermost atoms, however deep those lie. Each is within a sphere whose radius is about 0.4 of its atom's shortest bond, so a change in that bond at the face changes the value by that alone.", "The cut isn't flat, but goes round some atoms.", "The cut breaks only hydrogen bonds, 9.5 H···O (1.78 to 1.80 Å) per nm², for the two new faces together.", "The slab's two sides end in the same planes, but their atoms may lie differently, so its energy and stress are their means, and any pair of numbers has one for each.", "The slab is bare and stoichiometric. A learned potential (PET-OMat) chose its cut and starting positions, from which r²SCAN+U+rVV10 relaxed it, with its middle held. A reconstruction may have been missed.", "The remaining notes are on the crystal's structure and ground state.", "In our tests on oxides, the gap in r²SCAN with a U missed measured ones by 0.5 eV on average, and was about as often too wide as too narrow.", "r²SCAN+U+rVV10 can choose the wrong magnetic order, or give one to a crystal that really has none."], "caution": "Some of these results are doubtful; see the notes after them.", "structure": {"cell": {"a": 11.061, "b": 5.441, "c": 9.382, "beta": 124.47}, "sites": [["Co", "4e", 0, 0.0605, 0.25], ["H", "8f", 0.1681, 0.1531, 0.1434], ["H", "8f", 0.2307, 0.3784, 0.6522], ["C", "8f", 0.0511, 0.4382, 0.8505], ["O", "8f", 0.0885, 0.3565, 0.4247], ["O", "8f", 0.0888, 0.2327, 0.9235], ["O", "8f", 0.1837, 0.0559, 0.2403]], "relaxed_in": "r²SCAN+U+rVV10 (U = 2.3 eV on Co)", "starting_structure": "a measured one from the Crystallography Open Database", "slab": {"atoms": 156, "thickness_A": 16.6, "surface_cell": {"a": 8.2, "b": 10.88, "gamma": 109.4}}}, "values": {"mean_surface_energy_J_per_m2": 0.44, "ionisation_energy_eV": [4.93, 4.81], "electron_affinity_eV": [1.89, 1.78], "ionisation_energy_hse06_eV": [5.45, 5.33], "electron_affinity_hse06_eV": [1.38, 1.26], "mean_tensile_surface_stress_averaged_over_directions_N_per_m": 0.4, "outer_atoms_move_out_from_slab_middle_A": [{"H": {"least": -0.12, "greatest": 0.01}}, {"H": {"least": -0.14, "greatest": 0.01}}], "moment_within_spheres_of_topmost_atoms_μB": [{"Co": 2.62}, {"Co": 2.62}], "their_moment_within_spheres_in_the_crystal_μB": [{"Co": 2.64}, {"Co": 2.64}]}, "ground_state": {"method": "r²SCAN+U+rVV10", "program": "dft", "energy_above_hull_meV_per_atom": 41, "magnetic_order": "antiferromagnetic"}, "notes_on_the_results": {"notes": ["In HSE06 the crystal and the slab may have their open shells in different states, so its band edges are less sure.", "In the slab's middle, the orbitals that have a U started from the crystal's own filling. Near its faces they went on from a thinner slab's, which had started from that too. The free atoms were slightly shaken. Some or all of the outer Co ions ended in another filling than the crystal's. The outer ions' other fillings weren't searched, and one may lie lower.", "Another cut of this face gives 0.37 J/m², as the mean of its two sides.", "The remaining notes are on the crystal's structure and ground state.", "Its volume ends 6% smaller than in the measured structure from which it began. The calculation leaves out thermal and zero-point expansion."]}, "run_times": {"this_property": ["The learned potential PET-OMat, first guess at the structure, which DFT may not use (52 atoms): 16 s on 4 vCPUs (AMD EPYC).", "The learned potential PET-OMat, screening and relaxations of candidate slabs, 6 runs: from 6 s (at most 96 atoms) to 15 min (at most 200 atoms, 8 faces) on 16 vCPUs, summing to 27 min.", "r²SCAN+U+rVV10 relaxation in a fixed cell, 15 runs (spin-polarised): from 69 s (52 atoms, 24 k-points, 5 steps) to 39 min (104 atoms, 6 k-points, cell with vacuum, 7 steps) on 16 vCPUs, summing to 3.0 h.", "r²SCAN+U+rVV10 single point, 22 runs (spin-polarised): from 28 s (52 atoms, 24 k-points) to 24 min (156 atoms, 6 k-points, cell with vacuum) on 16 vCPUs, summing to 77 min.", "r²SCAN+U+rVV10 single point with band energies, 8 runs (spin-polarised): from 50 s (52 atoms, 20 k-points, bands at 1 k-point) to 17 min (260 atoms, 4 k-points, bands at 14 k-points, cell with vacuum) on 16 vCPUs (Intel Xeon), summing to 53 min.", "HSE06 single point with band energies (52 atoms, 12 k-points, bands at 1 k-point, spin-polarised): 1.9 min on 16 vCPUs (AMD EPYC).", "HSE06 single point, 5 runs (4 k-points, spin-polarised, cell with vacuum): from 7.8 min to 23 min (both of those: 104 atoms) on 16 vCPUs (Intel Xeon), summing to 71 min.", "Together these used 109 vCPU-hours.", "These runs were for 6 cuts of its faces together."]}}